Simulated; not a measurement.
{"formula": "Ca5Al2Si3O14", "space_group": "C2/c", "property": "spin–orbit splittings at the band edges", "method": {"name": "r²SCAN with spin–orbit coupling", "program": "dft", "known_error": "In our tests on 11 semiconductors with no atom heavier than tellurium, r²SCAN's split-off energies were typically 5% under the measured ones (in Carrier and Wei, arXiv:cond-mat/0403409), while its gaps are usually too narrow, and its spin splittings have had only one test against measurement (Sakano et al., arXiv:1205.3005)."}, "notes": ["The bands, and so the gap, were made self-consistent with spin–orbit coupling, with no atom moved.", "The crystal has an inversion, which with time reversal keeps every level twofold, so no band's spins are split.", "The remaining notes are on the crystal's structure and ground state.", "The gap in r²SCAN is typically 20 to 30% too narrow, by our tests."], "values": {"r²SCAN_gap_without_the_coupling_eV": 5.57, "r²SCAN_gap_with_the_coupling_eV": 5.57, "valence_top_at": "Γ", "conduction_bottom_at": "Γ", "valence_spin_splitting_meV": 0, "valence_spin_splitting_coefficient_α_eV_Å": 0, "conduction_spin_splitting_meV": 0, "conduction_spin_splitting_coefficient_α_eV_Å": 0}, "structure": {"cell": {"a": 9.044, "b": 5.173, "c": 21.584, "beta": 97.98}, "sites": [["Ca", "4e", 0, 0.1865, 0.25], ["Ca", "8f", 0.096, 0.2501, 0.5403], ["Ca", "8f", 0.2057, 0.2555, 0.861], ["Al", "8f", 0.0518, 0.245, 0.4018], ["Si", "4c", 0.25, 0.25, 0], ["Si", "8f", 0.1428, 0.2622, 0.684], ["O", "8f", 0.0371, 0.0357, 0.6477], ["O", "8f", 0.0626, 0.4652, 0.1605], ["O", "8f", 0.1035, 0.2243, 0.0487], ["O", "8f", 0.135, 0.4726, 0.9485], ["O", "8f", 0.1632, 0.2053, 0.7569], ["O", "8f", 0.1721, 0.0145, 0.4536], ["O", "8f", 0.2, 0.2547, 0.3453]], "relaxed_in": "r²SCAN", "starting_structure": "a calculated one from the Materials Cloud three-dimensional crystals database, as copied in the data set Massive Atomic Diversity"}, "ground_state": {"method": "r²SCAN", "program": "dft", "energy_above_hull_meV_per_atom": 57, "magnetic_order": "none"}, "notes_on_the_results": {"notes": ["Without the coupling, neither edge is a threefold level that lies clear of the other bands, so no split-off energy is given."]}, "run_times": {"this_property": ["r²SCAN+SOC single point with band energies (48 atoms, 25 k-points, with a search for the band edges over many further k-points): 42 s on 16 vCPUs (AMD EPYC)."]}}